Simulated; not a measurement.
{"formula": "MnAu5Bi", "space_group": "P4/mmm", "property": "altermagnetism and spin splitting", "method": {"name": "r²SCAN", "program": "dft", "known_error": "Its classing of a given order agreed with a second analysis for all 137 antiferromagnets in our tests, so it is as sure as the calculated order and structure."}, "notes": ["In the calculated order, spins are opposed in half of the Mn–Mn pairs at 4.02 Å and in all at 5.69 Å. The real crystal's pattern can be another.", "The values leave out spin–orbit coupling.", "The remaining notes are on the crystal's structure and ground state.", "r²SCAN can give a metal moments that are too large, or that the real one lacks, and can choose the wrong order."], "values": {"is_altermagnet": false, "largest_spin_moment_within_a_sphere_μB": 4.37}, "structure": {"cell": {"a": 4.025, "c": 8.711}, "sites": [["Mn", "1a", 0, 0, 0], ["Au", "1c", 0.5, 0.5, 0], ["Au", "4i", 0, 0.5, 0.2378], ["Bi", "1d", 0.5, 0.5, 0.5]], "relaxed_in": "r²SCAN", "starting_structure": "a calculated one from the Alexandria database"}, "ground_state": {"method": "r²SCAN", "program": "dft", "energy_above_hull_meV_per_atom": 77, "magnetic_order": "antiferromagnetic"}, "notes_on_the_results": {"notes": ["It isn't an altermagnet, since a translation takes one spin's atoms to the other's, which makes the two spins' bands the same at every k-point. None of the orders that were searched is one."]}}